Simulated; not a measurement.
{"series": "A free film of a compound in the phase monoclinic (P2₁/c) with (-111) faces, 6 layers of cations thick, at its crystal's own lattice, bare, doped with 1 × (2 N for O and 1 O vacancy) in the cell", "what_changes": "the compound", "about": "These values are gathered from the members' own records, and the series may have further members that aren't given here. A pair of members is compared in the methods that have both. The methods disagree on it if two put it in opposite orders, each by more than any stated margin, and it's otherwise too close to tell if one is within that margin. Signs are counted likewise. A percentage is null where the mean size is within the margin. Agreement between methods doesn't show that they're right.", "quantities": [{"quantity": "the segregation energy from the middle to the top layer, in eV for each atom of the first-named dopant", "methods_and_checks": ["Single points, in VASP unless another code is named, on r²SCAN+rVV10 structures that the learned potential PET-MAD searched, at 0 K with static nuclei. One-shot HSE06 is HSE06's energy and levels on r²SCAN+rVV10's orbitals, without self-consistency. Each member is in the lowest form that was found to keep its phase and its dopants' depth, and their sites in those needn't be alike. r²SCAN+rVV10's segregation energies, against 4 estimated from annealed surfaces (Y in ZrO2 and Al2O3, Ca in MgO and Mg in Al2O3): 143% off on average (our mark is 50%), and 3 are too large in size; 4 of 4 have the right sign. This missed our marks. Their trends across dopants, and the solution energies, are unchecked. A search with twice the effort, from another seed, found a lower form, by over 0.05 eV a cell, in 3 of 35 of the dopants' depths that keep their phase. The largest gain was 1.05 eV a cell, or 70% of their mean solution energy."], "members": [{"member": "HfO2", "note": "Its record lists doubts. With the dopants in the second layer, the O vacancy has ended at or partly at the top face, so the values there include its own segregation.", "r²SCAN+rVV10": -0.593, "r²SCAN": -0.551, "PBEsol": -0.486, "LDA": -0.54, "one-shot HSE06": -0.49}, {"member": "ZrO2", "note": "Its record lists doubts. With the dopants in the second layer, the O vacancy has ended at or partly at the top face, so the values there include its own segregation.", "r²SCAN+rVV10": -0.543, "r²SCAN": -0.512, "PBEsol": -0.49, "LDA": -0.535, "one-shot HSE06": -0.49}, {"member": "Hf0.5Zr0.5O2", "note": "Its record lists doubts. With the dopants in the second layer, the O vacancy has ended at or partly at the top face, so the values there include its own segregation.", "r²SCAN+rVV10": -0.519, "r²SCAN": -0.489, "PBEsol": -0.473, "LDA": -0.507, "one-shot HSE06": -0.465}], "agreement": {"margin": 0.03, "all methods": {"on_each_member's_sign": {"agree": 3, "disagree": 0}, "on_each_pair's_order": {"agree": 0, "disagree": 0, "too_close_to_tell": 3}}, "r²SCAN against r²SCAN+rVV10": {"on_each_member's_sign": {"agree": 3, "disagree": 0}, "on_each_pair's_order": {"agree": 2, "disagree": 0, "too_close_to_tell": 1}, "mean_difference": 0.0343, "mean_absolute_difference_as_percent_of_the_mean_size": 6.2, "mean_absolute_difference_in_changes_between_members_as_percent_of_their_mean_size": 16.2}, "PBEsol against r²SCAN+rVV10": {"on_each_member's_sign": {"agree": 3, "disagree": 0}, "on_each_pair's_order": {"agree": 0, "disagree": 0, "too_close_to_tell": 3}, "mean_difference": 0.0687, "mean_absolute_difference_as_percent_of_the_mean_size": 12.4, "mean_absolute_difference_in_changes_between_members_as_percent_of_their_mean_size": 82.4}, "LDA against r²SCAN+rVV10": {"on_each_member's_sign": {"agree": 3, "disagree": 0}, "on_each_pair's_order": {"agree": 1, "disagree": 0, "too_close_to_tell": 2}, "mean_difference": 0.0243, "mean_absolute_difference_as_percent_of_the_mean_size": 4.4, "mean_absolute_difference_in_changes_between_members_as_percent_of_their_mean_size": 60.8}, "one-shot HSE06 against r²SCAN+rVV10": {"on_each_member's_sign": {"agree": 3, "disagree": 0}, "on_each_pair's_order": {"agree": 0, "disagree": 0, "too_close_to_tell": 3}, "mean_difference": 0.07, "mean_absolute_difference_as_percent_of_the_mean_size": 12.7, "mean_absolute_difference_in_changes_between_members_as_percent_of_their_mean_size": 67.6}}}, {"quantity": "the segregation energy from the middle to the second layer, in eV for each atom of the first-named dopant", "methods_and_checks": ["Single points, in VASP unless another code is named, on r²SCAN+rVV10 structures that the learned potential PET-MAD searched, at 0 K with static nuclei. One-shot HSE06 is HSE06's energy and levels on r²SCAN+rVV10's orbitals, without self-consistency. Each member is in the lowest form that was found to keep its phase and its dopants' depth, and their sites in those needn't be alike. r²SCAN+rVV10's segregation energies, against 4 estimated from annealed surfaces (Y in ZrO2 and Al2O3, Ca in MgO and Mg in Al2O3): 143% off on average (our mark is 50%), and 3 are too large in size; 4 of 4 have the right sign. This missed our marks. Their trends across dopants, and the solution energies, are unchecked. A search with twice the effort, from another seed, found a lower form, by over 0.05 eV a cell, in 3 of 35 of the dopants' depths that keep their phase. The largest gain was 1.05 eV a cell, or 70% of their mean solution energy."], "members": [{"member": "HfO2", "note": "Its record lists doubts. With the dopants in the second layer, the O vacancy has ended at or partly at the top face, so the values there include its own segregation.", "r²SCAN+rVV10": -0.488, "r²SCAN": -0.427, "PBEsol": -0.415, "LDA": -0.521, "one-shot HSE06": -0.412}, {"member": "ZrO2", "note": "Its record lists doubts. With the dopants in the second layer, the O vacancy has ended at or partly at the top face, so the values there include its own segregation.", "r²SCAN+rVV10": -0.496, "r²SCAN": -0.438, "PBEsol": -0.45, "LDA": -0.568, "one-shot HSE06": -0.447}, {"member": "Hf0.5Zr0.5O2", "note": "Its record lists doubts. With the dopants in the second layer, the O vacancy has ended at or partly at the top face, so the values there include its own segregation.", "r²SCAN+rVV10": -0.492, "r²SCAN": -0.434, "PBEsol": -0.436, "LDA": -0.543, "one-shot HSE06": -0.423}], "agreement": {"margin": 0.03, "all methods": {"on_each_member's_sign": {"agree": 3, "disagree": 0}, "on_each_pair's_order": {"agree": 0, "disagree": 0, "too_close_to_tell": 3}}, "r²SCAN against r²SCAN+rVV10": {"on_each_member's_sign": {"agree": 3, "disagree": 0}, "on_each_pair's_order": {"agree": 0, "disagree": 0, "too_close_to_tell": 3}, "mean_difference": 0.059, "mean_absolute_difference_as_percent_of_the_mean_size": 12.0, "mean_absolute_difference_in_changes_between_members_as_percent_of_their_mean_size": null}, "PBEsol against r²SCAN+rVV10": {"on_each_member's_sign": {"agree": 3, "disagree": 0}, "on_each_pair's_order": {"agree": 0, "disagree": 0, "too_close_to_tell": 3}, "mean_difference": 0.0583, "mean_absolute_difference_as_percent_of_the_mean_size": 11.9, "mean_absolute_difference_in_changes_between_members_as_percent_of_their_mean_size": null}, "LDA against r²SCAN+rVV10": {"on_each_member's_sign": {"agree": 3, "disagree": 0}, "on_each_pair's_order": {"agree": 0, "disagree": 0, "too_close_to_tell": 3}, "mean_difference": -0.052, "mean_absolute_difference_as_percent_of_the_mean_size": 10.6, "mean_absolute_difference_in_changes_between_members_as_percent_of_their_mean_size": null}, "one-shot HSE06 against r²SCAN+rVV10": {"on_each_member's_sign": {"agree": 3, "disagree": 0}, "on_each_pair's_order": {"agree": 0, "disagree": 0, "too_close_to_tell": 3}, "mean_difference": 0.0647, "mean_absolute_difference_as_percent_of_the_mean_size": 13.1, "mean_absolute_difference_in_changes_between_members_as_percent_of_their_mean_size": null}}}, {"quantity": "the segregation energy from the second to the top layer, in eV for each atom of the first-named dopant", "methods_and_checks": ["Single points, in VASP unless another code is named, on r²SCAN+rVV10 structures that the learned potential PET-MAD searched, at 0 K with static nuclei. One-shot HSE06 is HSE06's energy and levels on r²SCAN+rVV10's orbitals, without self-consistency. Each member is in the lowest form that was found to keep its phase and its dopants' depth, and their sites in those needn't be alike. r²SCAN+rVV10's segregation energies, against 4 estimated from annealed surfaces (Y in ZrO2 and Al2O3, Ca in MgO and Mg in Al2O3): 143% off on average (our mark is 50%), and 3 are too large in size; 4 of 4 have the right sign. This missed our marks. Their trends across dopants, and the solution energies, are unchecked. A search with twice the effort, from another seed, found a lower form, by over 0.05 eV a cell, in 3 of 35 of the dopants' depths that keep their phase. The largest gain was 1.05 eV a cell, or 70% of their mean solution energy."], "members": [{"member": "HfO2", "note": "Its record lists doubts. With the dopants in the second layer, the O vacancy has ended at or partly at the top face, so the values there include its own segregation.", "r²SCAN+rVV10": -0.105, "r²SCAN": -0.123, "PBEsol": -0.071, "LDA": -0.019, "one-shot HSE06": -0.078}, {"member": "ZrO2", "note": "Its record lists doubts. With the dopants in the second layer, the O vacancy has ended at or partly at the top face, so the values there include its own segregation.", "r²SCAN+rVV10": -0.048, "r²SCAN": -0.074, "PBEsol": -0.04, "LDA": 0.033, "one-shot HSE06": -0.043}, {"member": "Hf0.5Zr0.5O2", "note": "Its record lists doubts. With the dopants in the second layer, the O vacancy has ended at or partly at the top face, so the values there include its own segregation.", "r²SCAN+rVV10": -0.027, "r²SCAN": -0.054, "PBEsol": -0.036, "LDA": 0.036, "one-shot HSE06": -0.041}], "agreement": {"margin": 0.03, "all methods": {"on_each_member's_sign": {"agree": 0, "disagree": 2, "too_close_to_tell": 1}, "on_each_pair's_order": {"agree": 2, "disagree": 0, "too_close_to_tell": 1}}, "r²SCAN against r²SCAN+rVV10": {"on_each_member's_sign": {"agree": 2, "disagree": 0, "too_close_to_tell": 1}, "on_each_pair's_order": {"agree": 2, "disagree": 0, "too_close_to_tell": 1}, "mean_difference": -0.0237, "mean_absolute_difference_as_percent_of_the_mean_size": 39.4, "mean_absolute_difference_in_changes_between_members_as_percent_of_their_mean_size": 11.5}, "PBEsol against r²SCAN+rVV10": {"on_each_member's_sign": {"agree": 2, "disagree": 0, "too_close_to_tell": 1}, "on_each_pair's_order": {"agree": 2, "disagree": 0, "too_close_to_tell": 1}, "mean_difference": 0.011, "mean_absolute_difference_as_percent_of_the_mean_size": 28.3, "mean_absolute_difference_in_changes_between_members_as_percent_of_their_mean_size": 55.1}, "LDA against r²SCAN+rVV10": {"on_each_member's_sign": {"agree": 0, "disagree": 1, "too_close_to_tell": 2}, "on_each_pair's_order": {"agree": 2, "disagree": 0, "too_close_to_tell": 1}, "mean_difference": 0.0767, "mean_absolute_difference_as_percent_of_the_mean_size": 127.8, "mean_absolute_difference_in_changes_between_members_as_percent_of_their_mean_size": 29.5}, "one-shot HSE06 against r²SCAN+rVV10": {"on_each_member's_sign": {"agree": 2, "disagree": 0, "too_close_to_tell": 1}, "on_each_pair's_order": {"agree": 2, "disagree": 0, "too_close_to_tell": 1}, "mean_difference": 0.006, "mean_absolute_difference_as_percent_of_the_mean_size": 25.6, "mean_absolute_difference_in_changes_between_members_as_percent_of_their_mean_size": 52.6}}}, {"quantity": "the solution energy in the middle, against free NH3 and H2O at 0 K, in eV for each atom of the first-named dopant", "methods_and_checks": ["Single points, in VASP unless another code is named, on r²SCAN+rVV10 structures that the learned potential PET-MAD searched, at 0 K with static nuclei. One-shot HSE06 is HSE06's energy and levels on r²SCAN+rVV10's orbitals, without self-consistency. Each member is in the lowest form that was found to keep its phase and its dopants' depth, and their sites in those needn't be alike. r²SCAN+rVV10's segregation energies, against 4 estimated from annealed surfaces (Y in ZrO2 and Al2O3, Ca in MgO and Mg in Al2O3): 143% off on average (our mark is 50%), and 3 are too large in size; 4 of 4 have the right sign. This missed our marks. Their trends across dopants, and the solution energies, are unchecked. A search with twice the effort, from another seed, found a lower form, by over 0.05 eV a cell, in 3 of 35 of the dopants' depths that keep their phase. The largest gain was 1.05 eV a cell, or 70% of their mean solution energy."], "members": [{"member": "HfO2", "note": "Its record lists doubts. With the dopants in the second layer, the O vacancy has ended at or partly at the top face, so the values there include its own segregation.", "r²SCAN+rVV10": 3.405, "r²SCAN": 3.322, "PBEsol": 3.007, "LDA": 3.264, "one-shot HSE06": 3.05}, {"member": "ZrO2", "note": "Its record lists doubts. With the dopants in the second layer, the O vacancy has ended at or partly at the top face, so the values there include its own segregation.", "r²SCAN+rVV10": 3.262, "r²SCAN": 3.186, "PBEsol": 2.896, "LDA": 3.16, "one-shot HSE06": 2.96}, {"member": "Hf0.5Zr0.5O2", "note": "Its record lists doubts. With the dopants in the second layer, the O vacancy has ended at or partly at the top face, so the values there include its own segregation.", "r²SCAN+rVV10": 3.319, "r²SCAN": 3.241, "PBEsol": 2.943, "LDA": 3.198, "one-shot HSE06": 2.99}], "agreement": {"margin": 0.03, "all methods": {"on_each_member's_sign": {"agree": 3, "disagree": 0}, "on_each_pair's_order": {"agree": 2, "disagree": 0, "too_close_to_tell": 1}}, "r²SCAN against r²SCAN+rVV10": {"on_each_member's_sign": {"agree": 3, "disagree": 0}, "on_each_pair's_order": {"agree": 3, "disagree": 0}, "mean_difference": -0.079, "mean_absolute_difference_as_percent_of_the_mean_size": 2.4, "mean_absolute_difference_in_changes_between_members_as_percent_of_their_mean_size": 4.9}, "PBEsol against r²SCAN+rVV10": {"on_each_member's_sign": {"agree": 3, "disagree": 0}, "on_each_pair's_order": {"agree": 3, "disagree": 0}, "mean_difference": -0.38, "mean_absolute_difference_as_percent_of_the_mean_size": 11.4, "mean_absolute_difference_in_changes_between_members_as_percent_of_their_mean_size": 22.4}, "LDA against r²SCAN+rVV10": {"on_each_member's_sign": {"agree": 3, "disagree": 0}, "on_each_pair's_order": {"agree": 3, "disagree": 0}, "mean_difference": -0.121, "mean_absolute_difference_as_percent_of_the_mean_size": 3.6, "mean_absolute_difference_in_changes_between_members_as_percent_of_their_mean_size": 27.3}, "one-shot HSE06 against r²SCAN+rVV10": {"on_each_member's_sign": {"agree": 3, "disagree": 0}, "on_each_pair's_order": {"agree": 2, "disagree": 0, "too_close_to_tell": 1}, "mean_difference": -0.329, "mean_absolute_difference_as_percent_of_the_mean_size": 9.9, "mean_absolute_difference_in_changes_between_members_as_percent_of_their_mean_size": 37.1}}}, {"quantity": "the solution energy in the top layer, against free NH3 and H2O at 0 K, in eV for each atom of the first-named dopant", "methods_and_checks": ["Single points, in VASP unless another code is named, on r²SCAN+rVV10 structures that the learned potential PET-MAD searched, at 0 K with static nuclei. One-shot HSE06 is HSE06's energy and levels on r²SCAN+rVV10's orbitals, without self-consistency. Each member is in the lowest form that was found to keep its phase and its dopants' depth, and their sites in those needn't be alike. r²SCAN+rVV10's segregation energies, against 4 estimated from annealed surfaces (Y in ZrO2 and Al2O3, Ca in MgO and Mg in Al2O3): 143% off on average (our mark is 50%), and 3 are too large in size; 4 of 4 have the right sign. This missed our marks. Their trends across dopants, and the solution energies, are unchecked. A search with twice the effort, from another seed, found a lower form, by over 0.05 eV a cell, in 3 of 35 of the dopants' depths that keep their phase. The largest gain was 1.05 eV a cell, or 70% of their mean solution energy."], "members": [{"member": "HfO2", "note": "Its record lists doubts. With the dopants in the second layer, the O vacancy has ended at or partly at the top face, so the values there include its own segregation.", "r²SCAN+rVV10": 2.813, "r²SCAN": 2.771, "PBEsol": 2.521, "LDA": 2.724, "one-shot HSE06": 2.56}, {"member": "ZrO2", "note": "Its record lists doubts. With the dopants in the second layer, the O vacancy has ended at or partly at the top face, so the values there include its own segregation.", "r²SCAN+rVV10": 2.718, "r²SCAN": 2.674, "PBEsol": 2.406, "LDA": 2.625, "one-shot HSE06": 2.47}, {"member": "Hf0.5Zr0.5O2", "note": "Its record lists doubts. With the dopants in the second layer, the O vacancy has ended at or partly at the top face, so the values there include its own segregation.", "r²SCAN+rVV10": 2.8, "r²SCAN": 2.753, "PBEsol": 2.47, "LDA": 2.691, "one-shot HSE06": 2.526}], "agreement": {"margin": 0.03, "all methods": {"on_each_member's_sign": {"agree": 3, "disagree": 0}, "on_each_pair's_order": {"agree": 2, "disagree": 0, "too_close_to_tell": 1}}, "r²SCAN against r²SCAN+rVV10": {"on_each_member's_sign": {"agree": 3, "disagree": 0}, "on_each_pair's_order": {"agree": 2, "disagree": 0, "too_close_to_tell": 1}, "mean_difference": -0.0443, "mean_absolute_difference_as_percent_of_the_mean_size": 1.6, "mean_absolute_difference_in_changes_between_members_as_percent_of_their_mean_size": 5.3}, "PBEsol against r²SCAN+rVV10": {"on_each_member's_sign": {"agree": 3, "disagree": 0}, "on_each_pair's_order": {"agree": 2, "disagree": 0, "too_close_to_tell": 1}, "mean_difference": -0.311, "mean_absolute_difference_as_percent_of_the_mean_size": 11.2, "mean_absolute_difference_in_changes_between_members_as_percent_of_their_mean_size": 40.0}, "LDA against r²SCAN+rVV10": {"on_each_member's_sign": {"agree": 3, "disagree": 0}, "on_each_pair's_order": {"agree": 2, "disagree": 0, "too_close_to_tell": 1}, "mean_difference": -0.097, "mean_absolute_difference_as_percent_of_the_mean_size": 3.5, "mean_absolute_difference_in_changes_between_members_as_percent_of_their_mean_size": 21.1}, "one-shot HSE06 against r²SCAN+rVV10": {"on_each_member's_sign": {"agree": 3, "disagree": 0}, "on_each_pair's_order": {"agree": 2, "disagree": 0, "too_close_to_tell": 1}, "mean_difference": -0.258, "mean_absolute_difference_as_percent_of_the_mean_size": 9.3, "mean_absolute_difference_in_changes_between_members_as_percent_of_their_mean_size": 27.4}}}, {"quantity": "the change in the top's vacuum level over the bottom's, with the dopants in the top layer, in eV", "methods_and_checks": ["Single points, in VASP unless another code is named, on r²SCAN+rVV10 structures that the learned potential PET-MAD searched, at 0 K with static nuclei. One-shot HSE06 is HSE06's energy and levels on r²SCAN+rVV10's orbitals, without self-consistency. Each member is in the lowest form that was found to keep its phase and its dopants' depth, and their sites in those needn't be alike. It hasn't been checked against measurements. A search with twice the effort, from another seed, found a lower form, by over 0.05 eV a cell, in 3 of 35 of the dopants' depths that keep their phase. The largest gain was 1.05 eV a cell, or 70% of their mean solution energy. A doped film often has several nearly tied forms, and which is lowest can change the vacuum's step by 1 eV, or as much as its whole size."], "members": [{"member": "HfO2", "note": "Its record lists doubts. With the dopants in the second layer, the O vacancy has ended at or partly at the top face, so the values there include its own segregation.", "r²SCAN+rVV10": -0.38, "r²SCAN": -0.39, "PBEsol": -0.35, "LDA": -0.36}, {"member": "ZrO2", "note": "Its record lists doubts. With the dopants in the second layer, the O vacancy has ended at or partly at the top face, so the values there include its own segregation.", "r²SCAN+rVV10": -0.9, "r²SCAN": -0.9, "PBEsol": -0.83, "LDA": -0.83}, {"member": "Hf0.5Zr0.5O2", "note": "Its record lists doubts. With the dopants in the second layer, the O vacancy has ended at or partly at the top face, so the values there include its own segregation.", "r²SCAN+rVV10": -0.91, "r²SCAN": -0.92, "PBEsol": -0.84, "LDA": -0.84}], "agreement": {"margin": 0.05, "all methods": {"on_each_member's_sign": {"agree": 3, "disagree": 0}, "on_each_pair's_order": {"agree": 2, "disagree": 0, "too_close_to_tell": 1}}, "r²SCAN against r²SCAN+rVV10": {"on_each_member's_sign": {"agree": 3, "disagree": 0}, "on_each_pair's_order": {"agree": 2, "disagree": 0, "too_close_to_tell": 1}, "mean_difference": -0.00667, "mean_absolute_difference_as_percent_of_the_mean_size": 0.9, "mean_absolute_difference_in_changes_between_members_as_percent_of_their_mean_size": 1.9}, "PBEsol against r²SCAN+rVV10": {"on_each_member's_sign": {"agree": 3, "disagree": 0}, "on_each_pair's_order": {"agree": 2, "disagree": 0, "too_close_to_tell": 1}, "mean_difference": 0.0567, "mean_absolute_difference_as_percent_of_the_mean_size": 7.8, "mean_absolute_difference_in_changes_between_members_as_percent_of_their_mean_size": 7.5}, "LDA against r²SCAN+rVV10": {"on_each_member's_sign": {"agree": 3, "disagree": 0}, "on_each_pair's_order": {"agree": 2, "disagree": 0, "too_close_to_tell": 1}, "mean_difference": 0.0533, "mean_absolute_difference_as_percent_of_the_mean_size": 7.3, "mean_absolute_difference_in_changes_between_members_as_percent_of_their_mean_size": 9.4}}}]}